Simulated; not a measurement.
{"series": "Permittivity and gap: rutile TiO₂ with 1 Al for Ti in 8 formula units, made neutral, in the lowest arrangement found, as a (001) film at 0% biaxial strain", "what_changes": "what makes it neutral", "about": "These values are gathered from the members' own records, and the series may have further members that aren't given here. A pair of members is compared in the methods that have both. The methods disagree on it if two put it in opposite orders, each by more than any stated margin, and it's otherwise too close to tell if one is within that margin. Signs are counted likewise. A percentage is null where the mean size is within the margin. Agreement between methods doesn't show that they're right.", "quantities": [{"quantity": "1000 over the static permittivity normal to the film", "methods_and_checks": ["DFT in VASP at 0 K, in small ordered cells, from structures that the learned potential PET-MAD proposed. Each functional has its own relaxations. A ferroelectric cell's permittivity is that of one frozen domain. So a dopant or strain that makes it more polar can lower it here, and yet raise it at room temperature, by bringing the Curie point nearer. No such permittivity has a check against measurements. Of the checks against measurements that bear on such cells, r²SCAN+rVV10 passed 1 and missed 4, as the members' records say. It missed the check of changes with doping and alloying. A doped cell is one arrangement in one shape of cell, either of which can decide the sign of a change. Undoped rutile TiO₂ is much too soft here. Its permittivity in r²SCAN+rVV10 is about 270 along a and 440 along c, against a measured 90 and 167 at room temperature, and 115 and 251 at 4 K (Samara and Peercy). So it probably turns polar too readily with strain or dopants. In PBEsol even the stress-free crystal distorts, by its vibration at (½, ½, ¼), which the real one doesn't."], "members": [{"member": "1 F for O", "note": "By formal charges, its ions' shifts give a polarisation in µC/cm² of 9.2 in r²SCAN+rVV10, 10.3 in PBEsol and 9 in the LDA. Its own record lists a doubt.", "r²SCAN+rVV10": 8.5, "PBEsol": 5.9, "LDA": 8.8}, {"member": "1 Ta for Ti", "note": "As the cell repeats, its added Al and Ta atoms form endless rows of sites under 4.7 Å apart. By formal charges, its ions' shifts give a polarisation in µC/cm² of 6.6 in r²SCAN+rVV10, 7.4 in PBEsol and 6.7 in the LDA. Its own record lists a doubt.", "r²SCAN+rVV10": 10.9, "PBEsol": 9.3, "LDA": 10.8}, {"member": "1 interstitial H", "note": "By formal charges, its ions' shifts give a polarisation in µC/cm² of 10.6 in r²SCAN+rVV10, 11.9 in PBEsol and 8.9 in the LDA.", "r²SCAN+rVV10": 8.0, "PBEsol": 5.6, "LDA": 8.1}], "agreement": {"margin": 0.3, "all methods": {"on_each_member's_sign": {"agree": 3, "disagree": 0}, "on_each_pair's_order": {"agree": 2, "disagree": 0, "too_close_to_tell": 1}}, "PBEsol against r²SCAN+rVV10": {"on_each_member's_sign": {"agree": 3, "disagree": 0}, "on_each_pair's_order": {"agree": 2, "disagree": 0, "too_close_to_tell": 1}, "mean_difference": -2.2, "mean_absolute_difference_as_percent_of_the_mean_size": 24.1, "mean_absolute_difference_in_changes_between_members_as_percent_of_their_mean_size": 34.5}, "LDA against r²SCAN+rVV10": {"on_each_member's_sign": {"agree": 3, "disagree": 0}, "on_each_pair's_order": {"agree": 3, "disagree": 0}, "mean_difference": 0.1, "mean_absolute_difference_as_percent_of_the_mean_size": 1.8, "mean_absolute_difference_in_changes_between_members_as_percent_of_their_mean_size": 13.8}}}, {"quantity": "1000 over the mean static permittivity", "methods_and_checks": ["DFT in VASP at 0 K, in small ordered cells, from structures that the learned potential PET-MAD proposed. Each functional has its own relaxations. A ferroelectric cell's permittivity is that of one frozen domain. So a dopant or strain that makes it more polar can lower it here, and yet raise it at room temperature, by bringing the Curie point nearer. No such permittivity has a check against measurements. Of the checks against measurements that bear on such cells, r²SCAN+rVV10 passed 1 and missed 4, as the members' records say. It missed the check of changes with doping and alloying. A doped cell is one arrangement in one shape of cell, either of which can decide the sign of a change. Undoped rutile TiO₂ is much too soft here. Its permittivity in r²SCAN+rVV10 is about 270 along a and 440 along c, against a measured 90 and 167 at room temperature, and 115 and 251 at 4 K (Samara and Peercy). So it probably turns polar too readily with strain or dopants. In PBEsol even the stress-free crystal distorts, by its vibration at (½, ½, ¼), which the real one doesn't."], "members": [{"member": "1 F for O", "note": "By formal charges, its ions' shifts give a polarisation in µC/cm² of 9.2 in r²SCAN+rVV10, 10.3 in PBEsol and 9 in the LDA. Its own record lists a doubt.", "r²SCAN+rVV10": 11.1, "PBEsol": 8.9, "LDA": 10.5}, {"member": "1 Ta for Ti", "note": "As the cell repeats, its added Al and Ta atoms form endless rows of sites under 4.7 Å apart. By formal charges, its ions' shifts give a polarisation in µC/cm² of 6.6 in r²SCAN+rVV10, 7.4 in PBEsol and 6.7 in the LDA. Its own record lists a doubt.", "r²SCAN+rVV10": 9.4, "PBEsol": 8.4, "LDA": 9.5}, {"member": "1 interstitial H", "note": "By formal charges, its ions' shifts give a polarisation in µC/cm² of 10.6 in r²SCAN+rVV10, 11.9 in PBEsol and 8.9 in the LDA.", "r²SCAN+rVV10": 10.3, "PBEsol": 8.3, "LDA": 8.5}], "agreement": {"margin": 0.3, "all methods": {"on_each_member's_sign": {"agree": 3, "disagree": 0}, "on_each_pair's_order": {"agree": 2, "disagree": 1}}, "PBEsol against r²SCAN+rVV10": {"on_each_member's_sign": {"agree": 3, "disagree": 0}, "on_each_pair's_order": {"agree": 2, "disagree": 0, "too_close_to_tell": 1}, "mean_difference": -1.73, "mean_absolute_difference_as_percent_of_the_mean_size": 16.9, "mean_absolute_difference_in_changes_between_members_as_percent_of_their_mean_size": 70.6}, "LDA against r²SCAN+rVV10": {"on_each_member's_sign": {"agree": 3, "disagree": 0}, "on_each_pair's_order": {"agree": 2, "disagree": 1}, "mean_difference": -0.767, "mean_absolute_difference_as_percent_of_the_mean_size": 8.1, "mean_absolute_difference_in_changes_between_members_as_percent_of_their_mean_size": 111.8}}}, {"quantity": "the permittivity between fields of ±1 MV/cm normal to the film", "methods_and_checks": ["DFT in VASP at 0 K, in small ordered cells, from structures that the learned potential PET-MAD proposed. Each functional has its own relaxations. Of the checks against measurements that bear on such cells, r²SCAN+rVV10 passed none and missed 1, as the members' records say. A doped cell is one arrangement in one shape of cell, either of which can decide the sign of a change."], "members": [{"member": "1 F for O", "note": "Its own record lists a doubt.", "r²SCAN+rVV10": 111.0, "PBEsol": 144.0, "LDA": 108.0}, {"member": "1 Ta for Ti", "note": "As the cell repeats, its added Al and Ta atoms form endless rows of sites under 4.7 Å apart. Its own record lists a doubt.", "r²SCAN+rVV10": 91.6, "PBEsol": 108.0, "LDA": 92.3}, {"member": "1 interstitial H", "r²SCAN+rVV10": 118.0, "PBEsol": 153.0, "LDA": 116.0}], "agreement": {"margin": 3.5, "all methods": {"on_each_member's_sign": {"agree": 3, "disagree": 0}, "on_each_pair's_order": {"agree": 3, "disagree": 0}}, "PBEsol against r²SCAN+rVV10": {"on_each_member's_sign": {"agree": 3, "disagree": 0}, "on_each_pair's_order": {"agree": 3, "disagree": 0}, "mean_difference": 28.1, "mean_absolute_difference_as_percent_of_the_mean_size": 26.3, "mean_absolute_difference_in_changes_between_members_as_percent_of_their_mean_size": 70.5}, "LDA against r²SCAN+rVV10": {"on_each_member's_sign": {"agree": 3, "disagree": 0}, "on_each_pair's_order": {"agree": 3, "disagree": 0}, "mean_difference": -1.43, "mean_absolute_difference_as_percent_of_the_mean_size": 1.8, "mean_absolute_difference_in_changes_between_members_as_percent_of_their_mean_size": 14.0}}}, {"quantity": "the gap, in eV", "methods_and_checks": ["DFT in VASP at 0 K, in small ordered cells, from structures that the learned potential PET-MAD proposed. Each functional has its own relaxations, but for the hybrids and any G₀W₀, which are on the r²SCAN+rVV10 structures. Of the checks against measurements that bear on such cells, HSE06 passed 1 and missed none, as the members' records say. A doped cell is one arrangement in one shape of cell, either of which can decide the sign of a change."], "members": [{"member": "1 F for O", "note": "Its own record lists a doubt.", "r²SCAN+rVV10": 2.43, "PBEsol": 2.07, "LDA": 2.04, "HSE06": 3.65, "dielectric-dependent hybrid": 3.45}, {"member": "1 Ta for Ti", "note": "As the cell repeats, its added Al and Ta atoms form endless rows of sites under 4.7 Å apart. Its own record lists a doubt.", "r²SCAN+rVV10": 2.35, "PBEsol": 1.99, "LDA": 1.94, "HSE06": 3.56, "dielectric-dependent hybrid": 3.33}, {"member": "1 interstitial H", "r²SCAN+rVV10": 2.51, "PBEsol": 2.15, "LDA": 2.15, "HSE06": 3.72, "dielectric-dependent hybrid": 3.49}], "agreement": {"margin": 0.02, "all methods": {"on_each_member's_sign": {"agree": 3, "disagree": 0}, "on_each_pair's_order": {"agree": 3, "disagree": 0}}, "PBEsol against r²SCAN+rVV10": {"on_each_member's_sign": {"agree": 3, "disagree": 0}, "on_each_pair's_order": {"agree": 3, "disagree": 0}, "mean_difference": -0.36, "mean_absolute_difference_as_percent_of_the_mean_size": 14.8, "mean_absolute_difference_in_changes_between_members_as_percent_of_their_mean_size": 0.0}, "LDA against r²SCAN+rVV10": {"on_each_member's_sign": {"agree": 3, "disagree": 0}, "on_each_pair's_order": {"agree": 3, "disagree": 0}, "mean_difference": -0.387, "mean_absolute_difference_as_percent_of_the_mean_size": 15.9, "mean_absolute_difference_in_changes_between_members_as_percent_of_their_mean_size": 31.3}, "HSE06 against r²SCAN+rVV10": {"on_each_member's_sign": {"agree": 3, "disagree": 0}, "on_each_pair's_order": {"agree": 3, "disagree": 0}, "mean_difference": 1.21, "mean_absolute_difference_as_percent_of_the_mean_size": 49.9, "mean_absolute_difference_in_changes_between_members_as_percent_of_their_mean_size": 6.2}, "dielectric-dependent hybrid against r²SCAN+rVV10": {"on_each_member's_sign": {"agree": 3, "disagree": 0}, "on_each_pair's_order": {"agree": 3, "disagree": 0}, "mean_difference": 0.993, "mean_absolute_difference_as_percent_of_the_mean_size": 40.9, "mean_absolute_difference_in_changes_between_members_as_percent_of_their_mean_size": 25.0}}}]}